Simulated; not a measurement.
{"formula": "YPt2Cu2", "space_group": "I4/mmm", "property": "electric field gradients and quadrupole couplings", "method": {"name": "r²SCAN", "program": "dft", "known_error": "These runs use's own PAW data, which differ from the ground state's."}, "notes": ["The gradients are for atoms at rest. Vzz is the tensor's principal value of largest size. A coupling is the size of eQVzz/h, for the isotope's tabulated quadrupole moment Q (Stone, IAEA, INDC(NDS)-0833, 2021).", "Spin–orbit coupling is left out, which can move the gradients at and beside Pt. In our tests it moved some heavy elements' by next to nothing, and Bi's in Bi₂Se₃ by over half.", "We haven't compared a gradient at Pt with measurement, so the known error doesn't cover it."], "caution": "Some of these results are doubtful; see the notes after them.", "values": {"sites": {"Y": {"Vzz_1e21_V_per_m2": 8.74, "asymmetry": 0.0}, "Pt": {"Vzz_1e21_V_per_m2": -26.4, "asymmetry": 0.0, "Vzz_axis": "along c (towards a neighbouring Pt)"}, "Cu": {"Vzz_1e21_V_per_m2": -0.2, "asymmetry": 0.0, "isotope": "63Cu", "quadrupole_coupling_size_MHz": 1.08, "highest_NQR_line_MHz": 0.54}}}, "structure": {"cell": {"a": 3.766, "c": 12.132}, "sites": [["Y", "2a", 0, 0, 0], ["Pt", "4e", 0, 0, 0.3909], ["Cu", "4d", 0, 0.5, 0.25]], "relaxed_in": "r²SCAN", "starting_structure": "a calculated one from the Alexandria database"}, "ground_state": {"method": "r²SCAN", "program": "dft", "energy_above_hull_meV_per_atom": 93, "magnetic_order": "none"}, "notes_on_the_results": {"notes": ["By Löwdin's projections in the DFT code, Pt's d orbitals hold 9.17 electrons, and dxy + dx²−y² − (dxz + dyz)/2 − dz² is +0.08, with z along the axis of Vzz. These counts move charge from anions to cations, so they compare only between sites with like neighbours, and to about 0.03 electron. A positive imbalance makes Vzz more positive, but uneven p orbitals, which aren't counted, often outweigh it.", "The gradient at Pt is what is left of large parts that cancel.", "At Y and Cu, a coarser mesh of k-points may change the gradient by up to a quarter, or by 0.04 × 10²¹ V/m² where it is small."]}, "run_times": {"this_property": ["r²SCAN single point with electric field gradients (5 atoms, 4,608 k-points): 45 s on 4 vCPUs (Intel Xeon).", "r²SCAN single point with electric field gradients on a coarser k-mesh as a check (5 atoms, 2,304 k-points): 13 s on 4 vCPUs (Intel Xeon).", "r²SCAN single point (5 atoms, 1,125 k-points): 32 s on 4 vCPUs (Intel Xeon).", "Together these used 6.0 vCPU-minutes."]}}